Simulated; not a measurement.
{"formula": "NaAlOSe", "space_group": "Pmc2_1", "property": "spin–orbit splittings at the band edges", "method": {"name": "r²SCAN with spin–orbit coupling", "program": "dft", "known_error": "In our tests on 11 semiconductors with no atom heavier than tellurium, r²SCAN's split-off energies were typically 5% under the measured ones (in Carrier and Wei, arXiv:cond-mat/0403409), while its gaps are usually too narrow, and its spin splittings have had only one test against measurement (Sakano et al., arXiv:1205.3005)."}, "notes": ["The bands, and so the gap, were made self-consistent with spin–orbit coupling, with no atom moved.", "Coordinates of k are in the reciprocal axes of the conventional cell.", "The remaining notes are on the crystal's structure and ground state.", "The gap in r²SCAN is typically 20 to 30% too narrow, by our tests."], "structure": {"cell": {"a": 3.805, "b": 7.295, "c": 5.617}, "sites": [["Na", "2a", 0, 0.218, 0], ["Al", "2b", 0.5, 0.3908, 0.4071], ["O", "2b", 0.5, 0.4183, 0.0954], ["Se", "2a", 0, 0.201, 0.5034]], "relaxed_in": "r²SCAN", "starting_structure": "a calculated one from the Open Quantum Materials Database"}, "values": {"r²SCAN_gap_without_the_coupling_eV": 3.47, "r²SCAN_gap_with_the_coupling_eV": 3.47, "valence_top_at": "near k = (0.5, 0.04, 0.38)", "conduction_bottom_at": "Γ", "valence_spin_splitting_meV": 8, "conduction_spin_splitting_meV": 0, "conduction_spin_splitting_coefficient_α_eV_Å": "under 0.05"}, "ground_state": {"method": "r²SCAN", "program": "dft", "energy_above_hull_meV_per_atom": 102, "magnetic_order": "none"}, "notes_on_the_results": {"notes": ["Without the coupling, neither edge is a threefold level that lies clear of the other bands, so no split-off energy is given.", "Spins at the valence edge: the band's two branches lie 8.1 meV apart. The edge lies 0.144 Å⁻¹ from the zone-boundary point k = (0.5, 0, 0.5), where time reversal makes them meet, and 27 meV higher than the band there. That is more than the splitting, so the edge has been moved by something else, and no linear coefficient describes it.", "Spins at the conduction edge: the band's two branches lie within 1 meV of each other. Near Γ they have no splitting that is linear in k, or one with a coefficient under 0.05 eV Å. The fit gives about 0.016, which is too small to be resolved here."]}, "run_times": {"this_property": ["r²SCAN+SOC single point with band energies (8 atoms, 60 k-points, with a search for the band edges over many further k-points): 18 s on 16 vCPUs (Intel Xeon)."]}}